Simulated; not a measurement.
{"formula": "Y2CI2", "space_group": "P-3m1", "property": "spin–orbit splittings at the band edges", "method": {"name": "r²SCAN with spin–orbit coupling", "program": "dft", "known_error": "In our tests on 11 semiconductors with no atom heavier than tellurium, r²SCAN's split-off energies were typically 5% under the measured ones (in Carrier and Wei, arXiv:cond-mat/0403409), while its gaps are usually too narrow, and its spin splittings have had only one test against measurement (Sakano et al., arXiv:1205.3005)."}, "notes": ["The bands, and so the gap, were made self-consistent with spin–orbit coupling, with no atom moved.", "The crystal has an inversion, which with time reversal keeps every level twofold, so no band's spins are split.", "The remaining notes are on the crystal's structure and ground state.", "With spin–orbit coupling a gap in r²SCAN+rVV10 is usually too narrow, so it needn't be nearer the real one than the gap without."], "caution": "The crystal's structure or ground state is in some doubt; see the notes after the results.", "values": {"r²SCAN_gap_without_the_coupling_eV": 0.79, "r²SCAN_gap_with_the_coupling_eV": 0.55, "valence_top_at": "Γ", "conduction_bottom_at": "M", "valence_spin_splitting_meV": 0, "valence_spin_splitting_coefficient_α_eV_Å": 0, "conduction_spin_splitting_meV": 0, "conduction_spin_splitting_coefficient_α_eV_Å": 0}, "structure": {"cell": {"a": 3.858, "c": 10.469}, "sites": [["Y", "2d", "1/3", "2/3", 0.1251], ["C", "1a", 0, 0, 0], ["I", "2d", "1/3", "2/3", 0.6692]], "relaxed_in": "r²SCAN+rVV10", "starting_structure": "a calculated one from the Materials Project"}, "ground_state": {"method": "r²SCAN+rVV10", "program": "dft", "energy_above_hull_meV_per_atom": 0, "magnetic_order": "none"}, "notes_on_the_results": {"notes": ["Without the coupling, neither edge is a threefold level that lies clear of the other bands, so no split-off energy is given.", "The remaining notes are on the crystal's structure and ground state.", "At its size, the gap in r²SCAN+rVV10 is typically 20 to 40% too narrow, by our tests, and can be under half the real one."]}, "run_times": {"this_property": ["r²SCAN single point, 2 runs (5 atoms): 6 s (72 k-points) and 10 s (400 k-points) on 4 vCPUs (Intel Xeon).", "r²SCAN single point with band energies, 2 runs (5 atoms, 192 k-points): 7 s (bands at 116 k-points) and 7 s (bands at 9 k-points) on 4 vCPUs (Intel Xeon).", "r²SCAN+SOC single point with band energies (5 atoms, 144 k-points, with a search for the band edges over many further k-points): 9 s on 16 vCPUs (AMD EPYC).", "Together these used 4.4 vCPU-minutes."]}}